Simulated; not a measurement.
{"formula": "AgAu6", "space_group": "R-3", "property": "Mössbauer parameters", "of": {"nucleus": "197Au"}, "method": {"name": "r²SCAN", "program": "dft", "known_error": "Those of linear gold(I) were 11 to 38% too small, and those of square-planar gold(III) up to 1.9 mm/s off, most of all where the measured one is near zero."}, "notes": ["Spin–orbit coupling is left out, which can move the gradients at and beside Au. In our tests it moved some heavy elements' by next to nothing, and Bi's in Bi₂Se₃ by over half."], "values": {"sites": {"Au": {"isomer_shift_mm_per_s": null, "quadrupole_splitting_mm_per_s": 0.35, "Vzz_1e21_V_per_m2": 3.24, "asymmetry": 0.26, "Vzz_axis": "along its bonds to Ag and Au"}}}, "structure": {"cell": {"a": 12.29, "c": 2.825}, "sites": [["Ag", "3a", 0, 0, 0], ["Au", "18f", 0.0501, 0.8112, 0.6466]], "relaxed_in": "r²SCAN", "starting_structure": "a calculated one from the Alexandria database"}, "ground_state": {"method": "r²SCAN", "program": "dft", "energy_above_hull_meV_per_atom": 30, "magnetic_order": "none"}, "notes_on_the_results": {"notes": ["The parameters are for atoms at rest. Velocities are for the γ ray of 77.3 keV. The splitting has the sign of eQVzz, for the ground level's tabulated quadrupole moment Q of +547 mb (Stone, IAEA, INDC(NDS)-0833, 2021).", "At Au the isomer shift comes out as −0.29 mm/s.", "At Au, a coarser mesh of k-points changes the quadrupole splitting by 0.02 mm/s.", "By Löwdin's projections in the DFT code, Au's d orbitals hold 9.78 electrons, and dxy + dx²−y² − (dxz + dyz)/2 − dz² is −0.01, with z along the axis of Vzz. These counts move charge from anions to cations, so they compare only between sites with like neighbours, and to about 0.03 electron. A positive imbalance makes Vzz more positive, but uneven p orbitals, which aren't counted, often outweigh it.", "The isomer shift is against a source in Pt, from the density at the nucleus by a straight line that is fitted to the measured shifts of 12 sites. It misses those by nearly a fifth of their range, so the shift isn't given as a value."]}, "run_times": {"this_property": ["r²SCAN single point with electric field gradients (7 atoms, 3,430 k-points): 18 s on 16 vCPUs (Intel Xeon).", "r²SCAN single point with electric field gradients on a coarser k-mesh as a check (7 atoms, 1,728 k-points): 68 s on 4 vCPUs (Intel Xeon).", "r²SCAN single point (7 atoms, 864 k-points): 18 s on 4 vCPUs (AMD EPYC).", "Together these used 11 vCPU-minutes."]}}